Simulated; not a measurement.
{"formula": "Y6Au2S", "space_group": "P2_1/c", "property": "magnetic ground state among collinear orders", "method": {"name": "r²SCAN", "program": "dft", "known_error": "On metals with no moment on V to Ni or in an f shell in our tests, it told rightly whether a magnet has a net moment or is an antiferromagnet in 4 of 7, gave moments to 7 of 18 that have no magnetic order, and made weak magnets' moments several times too large. Its competing phases and elements may have used any of our builds. Put on one zero, their energies agreed within 0.13 meV per atom in nine of ten, but about one magnetic run in fifty ended in another state."}, "notes": ["The moments are spins alone, and a site's is that within a sphere whose radius is about 0.4 of its atom's shortest bond.", "A label such as Y1 counts that element's sites, in the structure's order.", "The values with spin–orbit coupling rest on a further run, with no atom moved and the spins started along c. All the others leave it out.", "The polarisation is averaged over about 0.1 eV."], "caution": "Some of these results are doubtful; see the notes after them.", "values": {"magnetic_order": "ferromagnetic", "kind_of_order_is_decided_in_this_method": false, "net_moment_μB_per_formula_unit": 1.24, "magnetisation_T": 0.059, "site_moments_μB": {"Y1": 0.06, "Y2": 0.07, "Y3": 0.05}, "spin_polarisation_at_fermi_level_percent": 3, "with_spin_orbit": {"net_spin_moment_μB_per_formula_unit": 1.4}, "without_it_on_the_same_k_points": {"net_spin_moment_μB_per_formula_unit": 1.3}, "list_of_orders": [{"order": "parallel spins", "energy_meV_per_magnetic_atom": 0}, {"order": "no moments", "energy_meV_per_magnetic_atom": 14.9}]}, "structure": {"cell": {"a": 6.599, "b": 7.321, "c": 11.856, "beta": 121.17}, "sites": [["Y", "4e", 0.1096, 0.0353, 0.2546], ["Y", "4e", 0.2386, 0.6732, 0.0656], ["Y", "4e", 0.396, 0.1934, 0.0657], ["Au", "4e", 0.3202, 0.1087, 0.762], ["S", "2a", 0, 0, 0]], "relaxed_in": "r²SCAN", "starting_structure": "a calculated one from the Alexandria database"}, "ground_state": {"method": "r²SCAN", "program": "dft", "energy_above_hull_meV_per_atom": 27}, "notes_on_the_results": {"notes": ["A rougher run with slight opposed spins ended close enough in energy to parallel spins that those may not be the lowest, so the kind of order isn't decided.", "By their coarse meshes of k-points, the list's energies can be several meV off.", "The pairs that S bridges at over 140° are Y–S–Y at 5.42 to 5.49 Å (180°). DFT often gives a metal weak moments that the real one lacks, so this one's may not be real.", "This is the lowest state found from nine collinear starts. The list's distances and energies, per Y, are from rougher runs with fewer k-points, on the structure relaxed from parallel spins. With the two compared states relaxed and with the full k-points, the best other state lies 13.4 meV per Y higher. Most of the moment lies outside the spheres of the atoms that count as magnetic, so these energies aren't couplings between those atoms' spins. One rougher run, whose opposed spins are slight within the atomic spheres, ended 4.3 meV per Y above parallel spins, and isn't counted among the other states. So parallel spins may lead by less or not at all."]}}